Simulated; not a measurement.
{"formula": "W6Co6C", "space_group": "Fd-3m", "property": "Bader charges", "method": {"name": "r²SCAN, with Bader's analysis of the density", "program": "our DFT code", "known_error": "In our tests on over 100 crystals, our DFT code's and VASP's mean charges of an element differed by 0.01 e in the median, and by about 0.3 e at most, in perchlorates, where our DFT code's match a calculation with all the electrons."}, "notes": ["A Bader charge is not an oxidation state: in a salt it's usually smaller, and in an alloy it also counts how the atoms share the space.", "Our own script averages the atoms' charges, and gives any maximum of the density on a bond between two like atoms of a non-metal or metalloid to those atoms.", "Electrons between the atoms, as in an electride, count as an atom's unless the density has a maximum there.", "The values leave out spin–orbit coupling.", "The remaining notes are on the crystal's structure and ground state.", "r²SCAN puts the magnetic metals Cr, Fe and Co too low in energy beside many of their compounds, so one that has been made can seem unstable, most of all where that element is among its competing phases.", "r²SCAN can give a metal moments that are too large, or that the real one lacks, and can choose the wrong order."], "values": {"mean_charges_e": {"W": 0.56, "Co": -0.27, "C": -1.76}, "mean_basin_volumes_Å3": {"W": 14.7, "Co": 10.6, "C": 9.6}}, "structure": {"origin_choice": 2, "cell": {"a": 10.887}, "sites": [["W", "48f", 0.4278, 0.125, 0.125], ["Co", "16c", 0, 0, 0], ["Co", "32e", 0.2051, 0.2051, 0.2051], ["C", "8b", 0.375, 0.375, 0.375]], "relaxed_in": "r²SCAN", "starting_structure": "a calculated one from the Open Quantum Materials Database"}, "ground_state": {"method": "r²SCAN", "program": "our DFT code", "energy_above_hull_meV_per_atom": 40, "magnetic_order": "ferromagnetic"}, "run_times": {"this_property": ["Our DFT code, r²SCAN single point with Bader charges (26 atoms, 7×7×7 k-mesh, spin-polarised): 67 s on 16 vCPUs (AMD EPYC)."]}}